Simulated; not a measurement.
{"formula": "K2MnSn3O8", "space_group": "R3m", "property": "effective masses", "method": {"name": "r²SCAN+U without spin–orbit coupling or phonons, as the bare bands' conductivity masses, averaged over each edge's carriers at 300 K", "program": "The DFT code and BoltzTraP2 26.3.1", "known_error": "We have no test on magnets, whose masses depend strongly on the functional and the U."}, "notes": ["A carrier's mass is the harmonic mean over directions.", "The distance to the next band is the least at one k-point, among the states within 0.1 eV of the edge.", "The masses are averaged over magnetic domains.", "The moments are held in their order, which a real crystal may have lost at 300 K. Another order, even of nearly the same energy, can halve or double a heavy mass.", "Values are capped at 50 mₑ. A heavier mass is only rough, and the interpolation's noise can make it far too light.", "These masses can depend strongly on the U, and with the same U two codes differed by a quarter in one of our tests. Real carriers in such a crystal may hop as small polarons, which are left out.", "The remaining notes are on the crystal's structure and ground state.", "In our tests on oxides of divalent Mn or Ni, the gap in r²SCAN with a U was mostly too narrow, by up to 1.8 eV.", "r²SCAN+U can choose the wrong magnetic order, or give one to a crystal that really has none."], "caution": "Some of these results are doubtful; see the notes after them.", "values": {"electron_mass_mₑ": 0.41, "electron_masses_by_direction_mₑ": {"in the ab plane": 0.35, "along c": 0.61}, "electron_density_of_states_mass_mₑ": 0.42, "effective_density_of_conduction_states_at_300_K_per_cm3": 6.7e+18, "distance_to_the_next_conduction_band_of_its_spin_eV": 1.79, "hole_mass_mₑ": 2.8, "hole_masses_by_direction_mₑ": {"in the ab plane": 1.9, "along c": "over 50"}, "hole_density_of_states_mass_mₑ": 8.1, "effective_density_of_valence_states_at_300_K_per_cm3": 5.8e+20, "distance_to_the_next_valence_band_of_its_spin_eV": 0.13}, "structure": {"cell": {"a": 6.365, "c": 19.548}, "sites": [["K", "3a", 0, 0, 0], ["K", "3a", 0, 0, 0.3537], ["Mn", "3a", 0, 0, 0.5187], ["Sn", "9b", 0.1659, 0.8341, 0.8327], ["O", "3a", 0, 0, 0.2218], ["O", "3a", 0, 0, 0.7772], ["O", "9b", 0.16, 0.84, 0.1144], ["O", "9b", 0.1791, 0.8209, 0.5556]], "relaxed_in": "r²SCAN+U (U = 1.7 eV on Mn)", "starting_structure": "a calculated one from the Alexandria database"}, "ground_state": {"method": "r²SCAN+U", "program": "dft", "energy_above_hull_meV_per_atom": 29, "magnetic_order": "antiferromagnetic"}, "notes_on_the_results": {"notes": ["Holes: 1.86 mₑ in the ab plane and over 9600 along c, with a harmonic mean of 2.79. Their density-of-states mass, with all bands and valleys, is 8.13 mₑ. At the edge's own wavevector, the next band of its spin lies 0.25 eV lower. Among the states within 0.1 eV of the edge, that vertical distance falls to about 0.13 eV.", "The gap of these bands, 1.28 eV, is well under HSE06's, 2.19, so their edges may be other states than the real ones, or have other shapes.", "The magnetic cell is twice as large as the crystal's primitive cell. That folds the bands, so the next band can be the same one, brought from another wavevector."]}, "run_times": {"this_property": ["r²SCAN+U single point with band energies, 7 runs (28 atoms, 100 k-points, spin-polarised): from 39 s (bands at 1 k-point) to 7.7 min (bands at 320 k-points) on 16 vCPUs (Intel Xeon), summing to 25 min.", "BoltzTraP2, band interpolation and Boltzmann transport (28 atoms, 6 bands, 577 irreducible k-points): 17 s on 4 vCPUs (AMD EPYC).", "Together these used 6.8 vCPU-hours."]}}